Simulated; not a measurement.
{"title": "NF₃ breaking the Si–O back bond of (*O)₃SiF, on α-cristobalite SiO₂(101) with 4.9 F per nm²", "sort": "cleavage of a back bond", "process": "chemical etching, by neutral molecules or atoms in a vacuum, with no ions, light or solvent", "equation": "(*O)₃SiF + NF₃(g) → (*O)₂SiF₂ + *ONF₂", "notation": "A star marks an atom that is bound to the rest of the solid, a dot a dangling bond, and (g) one molecule or atom in the gas.", "surface": "α-cristobalite SiO₂(101) with 4.9 F per nm².", "molecules": ["NF₃, nitrogen trifluoride"], "series": [{"series": "A molecule breaks one of a surface atom's bonds (the proton's relay: none; the surface: α-cristobalite SiO₂(101) with 4.9 F per nm²; the site: 1; the bond: to *O (a back bond); the atom's end groups: F; the atom's bonds to the solid: 3)", "what_changes": "the etchant", "here": "NF₃"}, {"series": "A molecule breaks one of a surface atom's bonds (the etchant: NF₃; the proton's relay: none; the atom's end groups: F; the atom's bonds to the solid: 3; the kind of bond: one to the solid)", "what_changes": "the surface and its site, and where an atom has unlike bonds the one that breaks", "here": "α-cristobalite SiO₂(101) with 4.9 F per nm²; site 1; (*O)₃SiF; bond to *O (a back bond)"}, {"series": "A molecule breaks one of a surface atom's bonds (the etchant: NF₃; the proton's relay: none; the surface: α-cristobalite SiO₂(101) with 4.9 F per nm²; the site: 1; the atom's end groups at first: F; the kind of bond: one to the solid; the earlier steps' gas: HF)", "what_changes": "the number of earlier steps on that atom", "here": "0, (*O)₃SiF, bond to *O (a back bond)"}], "method": {"slab": "The slab was cut from the bulk crystal, with two sheets of tetrahedra. Its lowest layers are held at the bulk's places, and their cut bonds are capped with H. Its top was annealed with the learned potential PET-MAD-S 1.6, and r²SCAN+rVV10 then chose among several forms. For this record DFT relaxed all but the 40 held atoms of the slab's 104 (Si₃₂H₈O₅₆F₈), in a periodic cell of 12.86 by 12.86 Å at 99° (1.63 nm²) that is 22.5 Å high. The cell's sides and the held atoms' places were set beforehand, with our DFT code, another plane-wave PAW code.", "dft": "Plane-wave PAW DFT in VASP 6.6.1, with a cutoff of 500 eV, the Γ point alone, Gaussian smearing of 0.01 eV and a dipole correction. Each gas is one molecule in a box, at the same cutoff. The PAW datasets are VASP's F_GW_new, H_GW, N_GW_new, O_GW_new and Si, whose projectors are applied in real space on slabs. Structures were converged on r²SCAN+rVV10's own forces, to 0.03 eV/Å unless a doubt says otherwise, by our optimiser, in which a learned potential only chooses the next point. Each energy is then a single point from a fresh start, with its total moment held at a whole number. Where a closed shell on a slab had orbitals that polarise easily, or a narrow gap, a start with opposed moments was tried too, and a triplet if that won, if the gap was narrow or, in r²SCAN+rVV10, if one atom had filled and empty levels close together. A molecule with a small gap was tried at other total moments. Other methods began from r²SCAN+rVV10's moments, and on a slab kept an open shell's total. The lowest state is given, and that search can miss a lower one. The values in HSE06-D3(BJ), rev-vdW-DF2 and RPBE are such single points on r²SCAN+rVV10's structures, and not those methods' own minima or saddles. RPBE has no dispersion term, so can put a state that dispersion binds, as it does a large adsorbed molecule, far too high. Short launches in RPBE start each run, seed its spins, and print the charges of r²SCAN+rVV10's orbitals, which they then hold still. Their energies and forces, of which VASP can warn, aren't used. HSE06's exact exchange is on VASP's coarser grid (PRECFOCK = Fast), which by an estimate puts about 1% of such cases off by 0.02 to 0.05 eV, or over 10% of a small value.", "search": "Paths were searched with the potential PET-MAD (PET-MAD-S 1.6, learned from r²SCAN without spin), with D3(BJ) added. From 3 choices of reacting atoms it relaxed 138 poses with the bonds half made, tried to climb from 17 of them to saddles, and drove the bonds from 10 other starts, and found 12 paths, repeats included. 3 of the lowest paths were then tried in DFT. The record gives one that runs downhill from the gas if there is one, and otherwise the lowest, preferring those without side reactions. Each saddle has a negative curvature in DFT, and was followed down on both sides. A lower path, or another reaction altogether, may exist. Any barrier between the gas and the path's start wasn't searched for in DFT. Beside those counts, a second search from 38 new starts, with another learned potential, offered DFT no further path. Paths that begin after some other reaction were refused. The lowest product was also sought by a second search, from new starts.", "clusters": "A value “on a cluster” is the slab's in HSE06-D3(BJ), plus the named method's less HSE06-D3(BJ)'s on H5F4NO3Si2, which is cut from each structure around the reacting atoms, with H on its 5 cut bonds. A gas is its own cluster. Those runs are PySCF's, all-electron and scalar-relativistic (X2C), with density fitting and no counterpoise correction. The functionals are in x2c-TZVPPall with added diffuse functions, and the VV10 and rVV10 terms are evaluated on densities that were converged without them. CCSD(T) is on restricted Hartree–Fock orbitals in x2c-TZVPPall, with a frozen core, and without the empty natural orbitals that MP2 and HSE06 hardly fill. MP2 adds those orbitals and the step to x2c-QZVPPall with diffuse functions, without extrapolating. Whatever the cluster leaves out, such as most of a molecule's binding by dispersion, stays the hybrid's. In six steps of deposition, ωB97M-V's values on a cluster lay a mean 0.07 eV (6%) from its values on the whole slab in our DFT code, mostly binding more, and 0.19 eV (25%) for one adsorption.", "zero_point_terms": "They are harmonic, from the vibrations of 10 atoms at and around the reacting bonds, with all the others held. DFT's are from central differences of 0.03 Å, which soften the turning of an X–H, so that a free H₂'s or HF's reads up to about 200i cm⁻¹. "}, "known_errors": ["Where 17 saddles from the same search were set against experiments, mostly for small molecules on silicon and metals, r²SCAN+rVV10's energy from the gas was off by 0.38 eV on average (70% of their mean size), and too low in 16. Against seven measured activation energies of eliminations from silanes, halodisilanes and germanes in the gas, r²SCAN+rVV10 with zero-point terms was off by 0.18 eV on average (8%), and missed our mark on the changes between like reactions (0.28 eV off, or about 100% of their mean size). On those molecules ωB97M-V (7%) and CCSD(T) (5%) met our marks. The highest step of one atom's removal didn't predict the measured activation energies of eight whole etches of Si and SiO₂, and missed our mark. Three of those, all by halogens or their atoms, had a stage for which no path to a stable product was found, and the other five were off by 0.8 eV on average (about 80%). These checks, and any counts of repeated searches, are from calculations in our DFT code, another code. The quickest 26 of 28 steps that were searched afresh in both codes had the same sort of outcome, though in one a search found only a part of the path. Their r²SCAN+rVV10 barriers and other energies differed by a mean 0.018 eV (under 2%), and by at most 0.05 eV but for two reaction energies (0.13 and 0.28 eV), whose searches probably found different products. The other 2 weren't compared.", "In a random 44 steps with a whole barrier, a harder search from another seed moved that by a mean 0.04 eV (3%), and lowered no highest saddle by over 0.05 eV, but in two it found only a barrier 0.3 or 0.5 eV (5 or 48%) higher. Of eight with a partial or stray path, it lowered one by 1.05 eV (75% of those barriers' mean). Of 11 with no barrier, it gave a saddle in one. ", "Energies are electronic ones, extrapolated to no smearing, with no zero-point, thermal or entropy terms and no spin–orbit coupling. They hold for this slab and coverage, and the slab's size wasn't varied for this case."], "doubts": ["In this step both of the molecule's halves form new bonds. A step in which one atom is taken and the rest escapes as a radical wasn't searched, and may be easier.", "Some of these results are doubtful; see the notes after them."], "reacting_bonds": {"mechanism_searched": "The reacting Si atom gains F, and the O atom from which it parts gains NF₂.", "site_and_mechanism": "directly", "bonds_to_form": ["Si81–F106", "O85–N105"], "bonds_to_break": ["F106–N105", "Si81–O85"]}, "outcome": "One saddle was found on the path.", "values": [{"quantity": "barrier", "definition": "The energy of the saddle less that of the path's start.", "eV": {"r²SCAN+rVV10": 2.02, "CCSD(T) on a cluster": null, "HSE06-D3(BJ)": 2.59, "rev-vdW-DF2": 1.88, "RPBE": 2.12, "ωB97M-V on a cluster": null}, "agreement": "The slab's 3 methods with dispersion span 0.71 eV, or 35% of r²SCAN+rVV10's value.", "zero_point_term_to_add_eV": {"r²SCAN+rVV10": -0.04}}, {"quantity": "saddle's energy from the gas", "definition": "The energy of the saddle less that of the reactants apart. It's negative where the saddle lies below the gas's level.", "eV": {"r²SCAN+rVV10": 1.78, "CCSD(T) on a cluster": null, "HSE06-D3(BJ)": 2.46, "rev-vdW-DF2": 1.72, "RPBE": 2.35, "ωB97M-V on a cluster": null}, "agreement": "The slab's 3 methods with dispersion agree on the sign, and span 0.74 eV, or 42% of r²SCAN+rVV10's value. RPBE, without dispersion, has the same sign as r²SCAN+rVV10.", "zero_point_term_to_add_eV": {"r²SCAN+rVV10": -0.02}}, {"quantity": "reverse barrier", "definition": "The energy of the saddle less that of the path's end.", "eV": {"r²SCAN+rVV10": 1.74, "CCSD(T) on a cluster": null, "HSE06-D3(BJ)": 2.2, "rev-vdW-DF2": 1.49, "RPBE": 1.28, "ωB97M-V on a cluster": null}, "agreement": "The slab's 3 methods with dispersion span 0.71 eV, or 41% of r²SCAN+rVV10's value.", "zero_point_term_to_add_eV": {"r²SCAN+rVV10": -0.06}}, {"quantity": "largest rise", "definition": "Each method's own largest rise from one state to a later one, between the reactants and the products, among the states that it calculated. In r²SCAN+rVV10 it's from the path's start to the saddle.", "eV": {"r²SCAN+rVV10": 2.02, "CCSD(T) on a cluster": null, "HSE06-D3(BJ)": 2.59, "rev-vdW-DF2": 1.88, "RPBE": 2.35, "ωB97M-V on a cluster": null}, "agreement": "The slab's 3 methods with dispersion span 0.71 eV, or 35% of r²SCAN+rVV10's value.", "zero_point_term_to_add_eV": {"r²SCAN+rVV10": -0.04}}, {"quantity": "adsorption energy", "definition": "The energy of the path's start less that of the reactants apart. It's negative where the gas binds, before it reacts. Only places near the reacting sites were searched.", "eV": {"r²SCAN+rVV10": -0.24, "CCSD(T) on a cluster": -0.14, "HSE06-D3(BJ)": -0.13, "rev-vdW-DF2": -0.16, "RPBE": 0.23, "ωB97M-V on a cluster": -0.15}, "agreement": "The slab's 3 methods with dispersion agree on the sign, and span 0.11 eV, or 46% of r²SCAN+rVV10's value. RPBE, without dispersion, has the opposite sign to r²SCAN+rVV10.", "zero_point_term_to_add_eV": {"r²SCAN+rVV10": 0.02}}, {"quantity": "reaction energy", "definition": "The energy of the path's end less that of the reactants apart. It's negative where the step releases energy. The product is the minimum in which this path ends, and may not be the lowest.", "eV": {"r²SCAN+rVV10": 0.03, "CCSD(T) on a cluster": 0.16, "HSE06-D3(BJ)": 0.26, "rev-vdW-DF2": 0.23, "RPBE": 1.06, "ωB97M-V on a cluster": 0.19}, "agreement": "The slab's 3 methods with dispersion agree on the sign, and span 0.23 eV.", "zero_point_term_to_add_eV": {"r²SCAN+rVV10": 0.04}}], "rate_constants": {"about": "log₁₀ of rates in s⁻¹ over one saddle at one site, by harmonic transition-state theory. Each takes its method's energies, and r²SCAN+rVV10's quantum vibrations of the atoms that the zero-point terms cover, with those under 50 cm⁻¹ raised to that. The spread is that of the methods with dispersion. It isn't the whole error, since tunnelling, other paths, anharmonic motion and the other atoms' entropy are left out. None is given where a barrier is too low for the theory, or from a molecule that the method binds by under 3kT. They haven't been checked against measurements, and aren't rates of growth or etching.", "tables": [{"of": "From the gas over the saddle. It's for a free site and an ideal gas at 1 Torr, and holds while adsorbed molecules mostly desorb again. None is given where they would mostly fill the site.", "rates": [{"celsius": 25, "log10_per_second": {"r²SCAN+rVV10": -28.8, "HSE06-D3(BJ)": -40.3, "rev-vdW-DF2": -27.8, "RPBE": -38.4}, "spread_in_decades": 12.5}, {"celsius": 250, "log10_per_second": {"r²SCAN+rVV10": -15.6, "HSE06-D3(BJ)": -22.1, "rev-vdW-DF2": -15.0, "RPBE": -21.1}, "spread_in_decades": 7.1}, {"celsius": 600, "log10_per_second": {"r²SCAN+rVV10": -8.3, "HSE06-D3(BJ)": -12.3, "rev-vdW-DF2": -8.0, "RPBE": -11.6}, "spread_in_decades": 4.3}]}, {"of": "From the path's start over the saddle. The molecule can desorb instead, so this doesn't rank gases by how readily they react.", "rates": [{"celsius": 25, "log10_per_second": {"r²SCAN+rVV10": -21.7, "HSE06-D3(BJ)": -31.4, "rev-vdW-DF2": -19.4, "RPBE": null}, "spread_in_decades": 12.0}, {"celsius": 250, "log10_per_second": {"r²SCAN+rVV10": -7.3, "HSE06-D3(BJ)": null, "rev-vdW-DF2": -5.9, "RPBE": null}}]}, {"of": "Backwards from the path's end over the saddle.", "rates": [{"celsius": 25, "log10_per_second": {"r²SCAN+rVV10": -15.5, "HSE06-D3(BJ)": -23.3, "rev-vdW-DF2": -11.2, "RPBE": -7.8}, "spread_in_decades": 12.1}, {"celsius": 250, "log10_per_second": {"r²SCAN+rVV10": -3.1, "HSE06-D3(BJ)": -7.5, "rev-vdW-DF2": -0.6, "RPBE": 1.4}, "spread_in_decades": 6.9}, {"celsius": 600, "log10_per_second": {"r²SCAN+rVV10": 3.6, "HSE06-D3(BJ)": 0.9, "rev-vdW-DF2": 5.0, "RPBE": 6.2}, "spread_in_decades": 4.1}]}]}, "notes": ["A separate search over sites and conformers found no product of this equation alone that lies more than 0.05 eV below this path's.", "CCSD(T) on a cluster gave no energy for the saddle. A closed shell or a doublet on the cluster can't stand for the slab's spin.", "ωB97M-V on a cluster gave no energy for the saddle. A closed shell or a doublet on the cluster can't stand for the slab's spin."], "states": {"about": "All of these are r²SCAN+rVV10's, unless a key names another method. An atom's number is its place in the cell, and a bonded neighbour is any atom within about 1.3 times the sum of the covalent radii, which at a saddle can be a mere contact. Energies count from the surface before the step, with any arriving gas far away. An imaginary wavenumber is from DFT's curvature along a direction that the optimiser's model gave, so its size is roughly a lower limit. An atom's moment is that within its Voronoi cell. A slab's gap and edges are those of the whole thin slab at its k-points, surface states and underside included, so they aren't the material's own. Where a molecule has no bound empty level, its LUMO is a state of its box. The dipole is the whole cell's, and is positive where its positive end is on top. Bader's charges are from VASP's smooth valence density, in basins that critic2 found, and in tests lay up to 0.23 e from those of our DFT code (about 6% of Si's, and 10% of H's). ", "in_order": [{"state": "the surface before the step", "is": "a minimum", "lengths_Å": {"Si81–O85": 1.61}, "bonded_neighbours_Å": {"Si81": "F101 1.57, O85 1.61, O78 1.61, O57 1.62", "O85": "Si81 1.61, Si61 1.61"}, "bader_charges_e": {"Si81": 3.26, "O85": -1.61}, "gap_eV": {"r²SCAN+rVV10": 7.07, "HSE06-D3(BJ)": 8.23}, "band_edges_from_the_vacuum_eV": {"r²SCAN+rVV10": {"highest_filled": -9.39, "lowest_empty": -2.33}, "HSE06-D3(BJ)": {"highest_filled": -10.3, "lowest_empty": -2.07}}, "dipole_e_Å": -1.08, "angles_deg": {"Si81–O85–Si61": 140}}, {"state": "the arriving gas", "is": "a molecule of NF₃", "lengths_Å": {"F106–N105": 1.38}, "bonded_neighbours_Å": {"N105": "F108 1.38, F107 1.38, F106 1.38", "F106": "N105 1.38"}, "bader_charges_e": {"N105": 0.9, "F106": -0.3}, "homo_lumo_gap_eV": {"r²SCAN+rVV10": 8.01, "HSE06-D3(BJ)": 9.67}}, {"state": "the path's start", "is": "a minimum", "energy_eV": -0.24, "lengths_Å": {"Si81–F106": 3.26, "O85–N105": 3.25, "F106–N105": 1.39, "Si81–O85": 1.61}, "bonded_neighbours_Å": {"Si81": "F101 1.57, O85 1.61, O78 1.61, O57 1.62", "O85": "Si81 1.61, Si61 1.61", "N105": "F107 1.38, F108 1.38, F106 1.39", "F106": "N105 1.39"}, "bader_charges_e": {"Si81": 3.26, "O85": -1.61, "N105": 0.89, "F106": -0.3, "sum over the atoms from the gas": 0.0}, "gap_eV": {"r²SCAN+rVV10": 7.05, "HSE06-D3(BJ)": 8.25}, "dipole_e_Å": -1.07}, {"state": "the saddle", "is": "a saddle", "energy_eV": 1.78, "lengths_Å": {"Si81–F106": 1.68, "O85–N105": 2.36, "F106–N105": 2.25, "Si81–O85": 1.75}, "angles_deg": {"N105–F106–Si81": 105, "O85–Si81–F106": 84, "F106–N105–O85": 59, "Si81–O85–N105": 98}, "imaginary_wavenumber_per_cm": 218, "bonded_neighbours_Å": {"Si81": "F101 1.63, F106 1.68, O78 1.64, O57 1.70, O85 1.75", "O85": "Si61 1.61, Si81 1.75", "N105": "F107 1.30, F108 1.31", "F106": "Si81 1.68"}, "bader_charges_e": {"Si81": 3.29, "O85": -1.39, "N105": 0.9, "F106": -0.79, "sum over the atoms from the gas": -0.37}, "moments_muB": {"cell": 0.0, "N105": 0.32, "O85": -0.25, "O57": -0.14}, "gap_eV": {"r²SCAN+rVV10": 0.41, "HSE06-D3(BJ)": 1.11}, "dipole_e_Å": -0.74}, {"state": "the path's end", "is": "a minimum", "energy_eV": 0.03, "lengths_Å": {"Si81–F106": 1.56, "O85–N105": 1.39, "F106–N105": 2.92, "Si81–O85": 2.8}, "bonded_neighbours_Å": {"Si81": "F106 1.56, F101 1.58, O57 1.61, O78 1.61", "O85": "N105 1.39, Si61 1.67", "N105": "O85 1.39, F108 1.39, F107 1.40", "F106": "Si81 1.56"}, "bader_charges_e": {"Si81": 3.27, "O85": -0.95, "N105": 0.75, "F106": -0.82, "sum over the atoms from the gas": -0.69}, "gap_eV": {"r²SCAN+rVV10": 6.45, "HSE06-D3(BJ)": 7.71}, "dipole_e_Å": -1.16}]}, "structures": {"about": "Positions in Å of the reacting groups and the atoms that hold them, with the vacuum along +z. The minima and saddles are r²SCAN+rVV10's. The slab is periodic in its plane, so two bonded atoms may be printed a cell apart.", "the path's start": "O57 5.34 11.04 11.72; Si61 7.45 13.97 11.83; O78 3.86 13.08 12.38; Si81 5.17 12.24 12.79; O85 6.47 13.19 12.84; F101 4.97 11.63 14.23; N105 5.14 15.39 14.83; F106 4.25 14.36 15.09; F107 6.14 15.12 15.74; F108 4.50 16.47 15.41", "the saddle": "O57 5.61 11.34 11.69; Si61 7.42 13.92 11.81; O78 3.91 13.22 12.39; Si81 5.03 12.21 13.03; O85 6.49 13.17 12.89; F101 4.22 10.90 13.56; N105 5.97 14.79 14.54; F106 5.06 12.73 14.62; F107 6.91 14.46 15.38; F108 4.94 15.09 15.29", "the path's end": "O57 5.42 11.15 11.73; Si61 7.55 14.23 11.74; O78 3.72 12.92 12.50; Si81 4.61 11.68 13.02; O85 6.45 13.79 12.91; F101 3.66 10.53 13.51; N105 6.43 14.67 13.99; F106 5.48 11.93 14.29; F107 7.14 13.99 14.99; F108 5.12 14.57 14.45"}, "notes_on_the_results": {"doubts": ["The single point of the saddle, whose energy is the one used, lies 0.08 eV below the run that made its structure, so the two are probably in different electronic states."]}, "run_times": ["search for the lowest product with the learned potential PET-MAD and D3(BJ), 2 runs (108 atoms): 337 to 424 s each on 16 vCPUs (AMD EPYC, Intel Xeon).", "search for the step's paths with the learned potential PET-MAD and D3(BJ) (108 atoms): 2,604 s on 16 vCPUs (AMD EPYC).", "starts for a second search with the learned potential PET-MAD and D3(BJ) (108 atoms): 387 s on 8 vCPUs (AMD EPYC).", "searches for saddles and their ends with a learned potential, and not DFT (108 atoms): 156 s on one shared H100.", "first guesses at the step's saddles with the learned potential PET-MAD and D3(BJ) (108 atoms): 258 s on 16 vCPUs (Intel Xeon).", "relaxations with a learned potential, and not DFT (108 atoms): 48 s on one shared H100.", "checks of the proposed structures with the learned potential PET-MAD and D3(BJ) (108 atoms): 21 s on 8 vCPUs (Intel Xeon).", "single points of a molecule or a capped cluster in HSE06-D3(BJ), ωB97M-V, r²SCAN+rVV10, in a triple-zeta basis, in PySCF, 4 runs (4 to 15 atoms): 16 to 112 s each on 8 vCPUs (AMD EPYC, Intel Xeon).", "CCSD(T) of a molecule or a capped cluster in a triple-zeta basis, with MP2 in a quadruple-zeta one, in PySCF, 2 runs (4 to 11 atoms): 25 to 99 s each on 8 vCPUs (AMD EPYC).", "CCSD(T) of a molecule or a capped cluster in a triple-zeta basis, with MP2 in a quadruple-zeta one, in PySCF, 2 runs (15 atoms): 976 to 981 s each on 16 vCPUs (Intel Xeon)."]}